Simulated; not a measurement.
{"formula": "Li2O2", "space_group": "P6_3/mmc", "property": "lattice thermal conductivity", "of": {"temperature_K": 600}, "method": {"name": "the phonons' Boltzmann equation with three-phonon, four-phonon and isotope scattering, and wave-like tunnelling between branches, on forces from r²SCAN", "program": "The DFT code, phono3py 4.13 and FourPhonon 1.3, with our own scripts for the force constants", "known_error": "In our tests near 300 K, some in PBEsol, crystals that were too anharmonic for this method or had imaginary modes came out at 0.3 to 4 times the measured value."}, "notes": ["Wavevectors q are in the reciprocal axes of the conventional cell.", "The remaining notes are on the crystal's structure and ground state.", "The gap in r²SCAN is typically 20 to 30% too narrow, by our tests."], "caution": "Some of these results are doubtful; see the notes after them.", "structure": {"cell": {"a": 3.112, "c": 7.595}, "sites": [["Li", "2a", 0, 0, 0], ["Li", "2c", "1/3", "2/3", 0.25], ["O", "4f", "1/3", "2/3", 0.6494]], "relaxed_in": "r²SCAN", "starting_structure": "a calculated one from the Materials Project"}, "values": {"conductivity_W_per_m_K": null}, "ground_state": {"method": "r²SCAN", "program": "dft", "energy_above_hull_meV_per_atom": 0, "magnetic_order": "none"}, "notes_on_the_results": {"notes": ["The conductivity isn't settled at 600 K, since in displacements as large as thermal motion's the cubic forces are 37.7% of the harmonic ones, and we trust this perturbation theory only up to 30%. The fitted force constants give no imaginary phonon.", "Its phonons' widths are on average 10.8% of their frequencies, where we trust this perturbation theory only up to 8%. Without four-phonon scattering, whose calculated rates are unsure once they are so high, the mean width would be 6.4%. The solution itself came to 3.32 W/(m K), as a mean over directions. That and the figures below may be far off, and count as no values. In our tests, crystals that were too anharmonic mostly came out at 0.4 to 0.9 times their measured conductivities, but CuI at 4 times. The force constants were fitted to the forces in 78 randomly displaced supercells, with Born charges found by perturbation theory with r²SCAN.", "By direction, the solution came to 3.52 W/(m K) in the plane of a and b, and 2.92 along c.", "The heat capacity is 4.76 MJ/(m³ K). In displacements as large as classical thermal motion's, the cubic forces are 38% of the harmonic ones. The strongest bonds set that figure, which says little of a loosely held atom. Over all the modes, most of which carry little heat, the phonons' widths are on average 10.8% of their frequencies, and would be 6.4% without four-phonon scattering. Four-phonon collisions make 28% of the scattering of those that carry the heat.", "Half of the heat is carried by phonons below 180 cm⁻¹, and nine tenths below 361, in a spectrum that reaches 835 and whose widest gap runs from 701 to 803. Half is carried by free paths of over 2.4 nm, in modes that hold 2.7% of the heat capacity. Half is carried by phonons that are faster than 4.4 km/s, and half by those that live longer than 0.53 ps. These medians follow whichever modes still carry the heat, so more scattering can raise them.", "By frequency, in steps of 50 cm⁻¹ from zero, the shares of the heat are 4, 21, 13, 21, 17, 7, 6, 5 and 2%, with 4% above 450. By branch, counted from the lowest at each wavevector, the first 6 carry 12, 18, 20, 14, 10 and 5%, and the other 18 together 22%.", "These are the 8 modes with the largest shares of the heat on this mesh of 1,125 wavevectors, each with its number of equivalent wavevectors, its frequency, speed and lifetime, and their joint share: branch 2 at q = (1/15, 0, 1/5), ×12, 72 cm⁻¹, 5.9 km/s, 2.6 ps, 4.1%; branch 3 at q = (1/15, 0, 0), ×6, 71 cm⁻¹, 8.6 km/s, 2.0 ps, 3.5%; branch 4 at q = (2/15, 1/15, 1/5), ×24, 187 cm⁻¹, 7.1 km/s, 0.76 ps, 2.4%; branch 3 at q = (1/15, 0, 1/5), ×12, 92 cm⁻¹, 7.4 km/s, 0.99 ps, 2.4%; branch 3 at q = (0, 0, 1/5), ×2, 78 cm⁻¹, 8.7 km/s, 3.1 ps, 2.3%; branch 2 at q = (1/15, 0, 0), ×6, 41 cm⁻¹, 4.9 km/s, 3.5 ps, 2.0%; branch 5 at q = (1/15, 0, 2/5), ×12, 155 cm⁻¹, 7.3 km/s, 1.1 ps, 1.9%; branch 2 at q = (1/15, 1/15, 1/5), ×12, 91 cm⁻¹, 5.9 km/s, 1.1 ps, 1.4%. The modes nearest Γ also stand for the longer waves that the mesh misses, so their shares, and those of the lowest frequencies, depend on the mesh. The four-phonon rates are sampled at random, so the lifetime and share of a mode that is scattered mostly that way can be far off.", "It would be 42% higher without four-phonon scattering, the same with one isotope of each element, and the same by relaxation times, which treat every collision as resisting the flow. Tunnelling between modes gives 25% of it, or 0.83 W/(m K), which is left out of the shares of the heat above. Tunnelling isn't calculated again for any figure in grains, with one isotope or without four-phonon scattering. Our own correction for the longest sound waves, which phono3py's mesh samples poorly, gives 6% of the conductivity. In grains of 100 nm, whose walls scatter every phonon, it is 3.20 W/(m K), or 96% as much.", "At 600 K its phonons are strongly damped. Heat then also shifts their frequencies, which is left out, and can change the value by a third or more.", "A separate calculation of its harmonic spectrum, by frozen waves, found no imaginary mode at its own wavevectors."]}, "run_times": {"this_property": ["Drawing of randomly displaced supercells: 1 s on 4 vCPUs (Intel Xeon).", "r²SCAN single point, 80 runs: from 3 s (24 atoms, 18 k-points) to 11 s (40 atoms, 16 k-points) on 4 vCPUs (AMD EPYC), summing to 8.8 min.", "r²SCAN single point, 2 runs (40 atoms, 36 k-points): 5 to 8 s each on 16 vCPUs (AMD EPYC).", "r²SCAN DFPT permittivity and Born charges with their ground state (8 atoms, 324 k-points, 400-point k-mesh for the field's response in a reduced basis): 41 s on 4 vCPUs (AMD EPYC).", "phono3py and FourPhonon, phonon Boltzmann transport with three-phonon scattering and randomly sampled four-phonon processes, after a fit of force constants to given forces (8 atoms, 1,125 three-phonon q-points): 2.1 min on 16 vCPUs (AMD EPYC).", "Together these used 75 vCPU-minutes."]}}